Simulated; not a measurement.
{"formula": "MgHfWO6", "space_group": "P4_2nm", "property": "lattice thermal conductivity", "of": {"temperature_K": 600}, "method": {"name": "the phonons' Boltzmann equation with three-phonon, four-phonon and isotope scattering, and wave-like tunnelling between branches, on forces from r²SCAN", "program": "The DFT code, phono3py 4.13 and FourPhonon 1.3, with our own scripts for the force constants", "known_error": "In our test of r²SCAN near 300 K on 7 crystals with such strongly damped phonons, it was typically a factor of 1.4 from the measured value, and mostly too low."}, "notes": ["The crystal is taken as perfectly ordered, and any mixing of its elements on one kind of site, as in a solid solution, would usually lower the conductivity, and greatly if their masses differ widely.", "The conductivity is a mean over directions, for the perfect lattice as it is at 0 K, whether or not that survives to this temperature.", "The force constants were fitted to the forces in 78 randomly displaced supercells, with Born charges found by perturbation theory with r²SCAN.", "The strongest bonds set the cubic forces' share, which says little of a loosely held atom.", "The carriers' medians are weighted by the heat that each mode carries, and that of the free path needn't be the product of the other two. These medians follow whichever modes still carry the heat, so more scattering can raise them.", "Branches are counted from the lowest at each wavevector.", "The phonons' mesh has 405 wavevectors, and a listed mode's share of the heat is that of all its equivalent wavevectors together. The modes nearest Γ also stand for the longer waves that the mesh misses, so their shares, and those of the lowest frequencies, depend on the mesh.", "Tunnelling between branches is in the conductivity, and is left out of the shares of the heat and of the medians.", "Wavevectors q are in the reciprocal axes of the conventional cell.", "The values leave out spin–orbit coupling.", "The remaining notes are on the crystal's structure and ground state.", "The gap in r²SCAN is typically 20 to 30% too narrow, by our tests."], "caution": "Some of these results are doubtful; see the notes after them.", "values": {"conductivity_W_per_m_K": 3.1, "conductivity_by_axis_W_per_m_K": {"a": 3.2, "b": 3.2, "c": 2.9}, "isotopically_pure_conductivity_W_per_m_K": 3.1, "conductivity_in_100_nm_grains_W_per_m_K": 2.5, "conductivity_by_axis_within_one_100_nm_grain_W_per_m_K": {"a": 2.6, "b": 2.6, "c": 2.3}, "frequency_below_which_heat_is_carried_in_100_nm_grains_cm-1": {"50%": 75, "90%": 263}, "percent_of_heat_by_the_lowest_three_branches_in_100_nm_grains": 46, "lattice_thermal_diffusivity_mm2_per_s": 0.93, "isochoric_heat_capacity_MJ_per_m3_K": 3.3, "heat_carriers": {"median_free_path_nm": 14, "median_speed_km_per_s": 2.9, "median_lifetime_ps": 3.3, "percent_of_heat_capacity_that_carries_half_the_heat": 0.5}, "frequency_below_which_heat_is_carried_cm-1": {"50%": 65, "90%": 208}, "percent_of_heat_by_frequency_cm-1": {"0 to 50": 36, "50 to 100": 38, "100 to 150": 11, "150 to 200": 4, "200 to 250": 3, "250 to 300": 2, "300 to 350": 2, "over 350": 4}, "percent_of_heat_by_branch": {"1": 23, "2": 15, "3": 18, "4": 7, "5": 17, "6": 2, "7 to 54": 18}, "modes_that_carry_the_most_heat": [{"branch": 1, "at": "q = (1/9, 0, 0)", "equivalent_wavevectors": 4, "frequency_cm-1": 26, "speed_km_per_s": 3.2, "lifetime_ps": 46, "percent_of_heat": 7.5}, {"branch": 5, "at": "q = (1/9, 0, 1/5)", "equivalent_wavevectors": 8, "frequency_cm-1": 65, "speed_km_per_s": 5.7, "lifetime_ps": 6.0, "percent_of_heat": 5.1}, {"branch": 3, "at": "q = (0, 0, 1/5)", "equivalent_wavevectors": 2, "frequency_cm-1": 51, "speed_km_per_s": 6.8, "lifetime_ps": 13, "percent_of_heat": 4.3}, {"branch": 1, "at": "q = (1/9, 0, 1/5)", "equivalent_wavevectors": 8, "frequency_cm-1": 36, "speed_km_per_s": 3.0, "lifetime_ps": 16, "percent_of_heat": 3.8}, {"branch": 3, "at": "q = (1/9, 0, 0)", "equivalent_wavevectors": 4, "frequency_cm-1": 43, "speed_km_per_s": 5.2, "lifetime_ps": 8.6, "percent_of_heat": 3.6}, {"branch": 1, "at": "q = (1/9, 1/9, 0)", "equivalent_wavevectors": 4, "frequency_cm-1": 26, "speed_km_per_s": 2.2, "lifetime_ps": 53, "percent_of_heat": 3.4}, {"branch": 2, "at": "q = (1/9, 1/9, 0)", "equivalent_wavevectors": 4, "frequency_cm-1": 35, "speed_km_per_s": 2.9, "lifetime_ps": 26, "percent_of_heat": 2.9}, {"branch": 1, "at": "q = (0, 0, 1/5)", "equivalent_wavevectors": 2, "frequency_cm-1": 24, "speed_km_per_s": 3.0, "lifetime_ps": 42, "percent_of_heat": 2.7}], "heat_capacity_weighted_anharmonic_linewidth_percent_of_frequency": 6.0, "cubic_forces_at_classical_thermal_displacements_percent_of_harmonic": 20, "four_phonon_percent_of_heat_carrying_phonons_scattering": 15, "tunnelling_percent_of_conductivity": 23}, "structure": {"cell": {"a": 4.739, "c": 9.233}, "sites": [["Mg", "2a", 0, 0, 0], ["Hf", "2a", 0, 0, 0.3316], ["W", "2a", 0, 0, 0.6671], ["O", "4c", 0.1904, 0.1904, 0.5132], ["O", "4c", 0.1922, 0.1922, 0.8213], ["O", "4c", 0.2121, 0.2121, 0.17]], "relaxed_in": "r²SCAN", "starting_structure": "a calculated one from the Alexandria database"}, "ground_state": {"method": "r²SCAN", "program": "dft", "energy_above_hull_meV_per_atom": 66, "magnetic_order": "none"}, "notes_on_the_results": {"notes": ["The conductivity would be 15% higher without four-phonon scattering, and unchanged in the relaxation-time approximation.", "Our own correction for the longest sound waves, which phono3py's mesh samples poorly, gives 13% of the conductivity.", "The grains' walls are taken to scatter every phonon. The conductivity in grains includes 0.72 W/(m K) of tunnelling, which was calculated again with the walls' scattering added to the modes' widths. The values by axis within one grain include tunnelling.", "Tunnelling isn't calculated again for the mean values without four-phonon scattering and with one isotope of each element, but is held at 0.72 W/(m K).", "By the fitted force constants, the lowest optical mode at Γ is 51 cm⁻¹, moving the atoms mostly perpendicular to c, with 59% of its kinetic energy on Hf and 39% on W; and the lowest mode of the waves that double the cell, at Z, is 44 cm⁻¹, moving the atoms mostly perpendicular to c, with 54% of its kinetic energy on Hf and 37% on W. A mode can be low because its atoms are heavy, so these shares needn't show which atom is held most loosely.", "At 600 K its phonons are strongly damped. Heat then also shifts their frequencies, which is left out, and can change the value by a third or more.", "A separate calculation of its harmonic spectrum, by frozen waves, found no imaginary mode at its own wavevectors."]}, "run_times": {"this_property": ["Drawing of randomly displaced supercells: 1 s on 4 vCPUs (AMD EPYC).", "r²SCAN single point, 22 runs: from 19 s (54 atoms, 6 k-points) to 34 s (54 atoms, 2×2×2 k-mesh) on 4 vCPUs (AMD EPYC), summing to 9.6 min.", "r²SCAN single point, 60 runs: from 10 s (72 atoms, 6 k-points) to 28 s (90 atoms, 2×2×2 k-mesh) on 16 vCPUs, summing to 16 min.", "r²SCAN DFPT permittivity and Born charges with their ground state (18 atoms, 64 k-points, further k-points of its own for the field's response): 11 s on 16 vCPUs (AMD EPYC).", "phono3py and FourPhonon, phonon Boltzmann transport with three-phonon scattering and randomly sampled four-phonon processes, after a fit of force constants to given forces (18 atoms, 405 three-phonon q-points): 2.8 min on 16 vCPUs (AMD EPYC).", "Together these used 5.8 vCPU-hours."]}}